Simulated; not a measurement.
{"formula": "MgCdTe2", "space_group": "P-4m2", "property": "point defect", "of": {"defect": "Cd on Mg's site"}, "method": {"name": "r²SCAN+rVV10 supercell at one k-point, searched from several starting structures in PBEsol, corrected for its size, and set against HSE06's band edges", "program": "VASP 6.6.1, with our DFT code for the band edges and the permittivity, and pydefect 0.10.1 for the correction", "known_error": "This sort of defect wasn't checked systematically, but donors' levels deeper than 0.1 eV were 0.4 eV from measured ones on average, and anion vacancies' 0.6 eV; formation energies were 0.5 eV off for Schottky and Frenkel pairs, nearly all in halides, and a like calculation of neutral oxygen vacancies was 0.8 eV off."}, "notes": ["Charges from +2 to −2 were calculated, in a supercell of 48 atoms whose images lie 12.1 Å apart. There, at one mean-value k-point, away from Γ, VASP relaxed 16 defect structures with PBEsol, and then, with r²SCAN+rVV10, the best at each charge that the defect held. A relaxation stops, often at its first step in the second functional, once it is predicted to gain under 4 meV more in the first or 8 meV in the second, and that gain is counted. One that runs out of steps may have up to 50 meV left. The size correction (after Kumagai and Oba) uses a static permittivity of 8.6 to 8.7 by axis.", "An electron that might trap itself beside it wasn't sought. Only the nearest neighbours are listed, so longer bonds may be left out.", "The remaining notes are on the crystal's structure and ground state.", "The gap in r²SCAN+rVV10 is typically 20 to 30% too narrow, by our tests.", "With spin–orbit coupling a gap in r²SCAN+rVV10 is usually too narrow, so it needn't be nearer the real one than the gap without."], "structure": {"cell": {"a": 4.589, "c": 6.454}, "sites": [["Mg", "1a", 0, 0, 0], ["Cd", "1c", 0.5, 0.5, 0.5], ["Te", "2g", 0, 0.5, 0.2445]], "relaxed_in": "r²SCAN+rVV10", "starting_structure": "a calculated one from the Materials Project"}, "values": {"host_band_gap_eV": 2.37, "stable_charges": [0], "transition_levels": [], "formation_energy_with_fermi_level_at_valence_band_top_eV": {"+2": 0.81, "0": 0.01}, "formation_energy_with_fermi_level_in_mid_gap_eV": 0.01, "growth_for_these_energies": {"favours_the_defect": "most", "chemical_potentials_from_elements_at_0_K_eV": {"Cd": 0.0, "Mg": -1.02}, "in_equilibrium_with": ["solid CdTe from the Materials Project", "solid MgTe from the Materials Project"]}}, "ground_state": {"method": "r²SCAN+rVV10", "program": "our DFT code", "energy_above_hull_meV_per_atom": 3, "magnetic_order": "none"}, "notes_on_the_results": {"notes": ["Aligned by the mean electrostatic potential, HSE06's valence-band top lies 0.25 eV below r²SCAN+rVV10's, and its conduction-band bottom 0.12 eV above r²SCAN+rVV10's, whose gap is 2.00 eV with the supercell's settings. These values leave out spin–orbit coupling, which narrows the ground state's gap by 0.25 eV. Unless it is said below, a deep level stays put while those edges move, so its depth changes by that edge's shift.", "The defect is neutral at every Fermi level, with no level in the gap. No positive state was found to be stable in the gap (though the crossing (+2/0) lies only 0.40 eV inside the valence band).", "At a charge of 0, it has 4 Te at 2.80 Å, where Mg had 4 Te at 2.78 Å.", "These energies put the crystal 3 meV per atom above its competing phases of other formulas, which is within the functional's error, so it is taken as level with them, which narrows the chemical potentials' range or fixes them."]}, "run_times": {"this_property": ["Our DFT code, r²SCAN single point, 2 runs (4 atoms): 6 s (64 k-points) and 6 s (256 k-points) on 4 vCPUs (AMD EPYC).", "Our DFT code, r²SCAN single point with band energies, 3 runs (4 atoms): from 4 s (245 k-points, bands at 4 k-points) to 9 s (64 k-points, bands at 66 k-points) on 4 vCPUs, summing to 19 s.", "Our DFT code, HSE06 single point with band energies (4 atoms, 64 k-points, bands at 1 k-point): 11 s on 16 vCPUs (AMD EPYC).", "Our DFT code, r²SCAN DFPT Γ-point phonons, permittivity and Born charges with their ground state (4 atoms, 108 k-points, further k-points of its own for the field's response): 1.9 min on 4 vCPUs (Intel Xeon Platinum 8259CL).", "pydefect, finite-size charge corrections, 13 runs: 1 to 2 s each on 4 vCPUs, summing to 24 s.", "Its runs, timed or not, include those on the perfect crystal, and any on an element, but not those behind its hull of competing phases."]}}